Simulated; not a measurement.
{"formula": "Sr2ZnS3", "space_group": "Pnma", "property": "point defect", "of": {"defect": "interstitial S"}, "method": {"name": "r²SCAN supercell at one k-point, searched from several starting structures in PBEsol, corrected for its size, and set against HSE06's band edges", "program": "VASP 6.6.1, with our DFT code for the band edges and the permittivity, and pydefect 0.10.1 for the correction"}, "notes": ["Charges from +2 to −2 were calculated, in a supercell of 96 atoms whose images lie 11.8 Å apart. There, at one mean-value k-point, away from Γ, VASP relaxed 16 defect structures with PBEsol, and then, with r²SCAN, the best at each charge that the defect held. A relaxation stops, often at its first step in the second functional, once it is predicted to gain under 4 meV more in the first or 8 meV in the second, and that gain is counted. One that runs out of steps may have up to 50 meV left. The size correction (after Kumagai and Oba) uses a static permittivity of 11.5 to 12.2 by axis.", "The remaining notes are on the crystal's structure and ground state.", "The gap in r²SCAN is typically 20 to 30% too narrow, by our tests."], "caution": "Some of these results are doubtful; see the notes after them.", "values": {"host_band_gap_eV": 3.38, "stable_charges": [2, 1, 0, -2], "transition_levels": [{"charges": "+2/+1", "above_valence_band_eV": 0.32, "below_conduction_band_eV": 3.06}, {"charges": "+1/0", "above_valence_band_eV": 0.52, "below_conduction_band_eV": 2.86}, {"charges": "0/-2", "above_valence_band_eV": 2.89, "below_conduction_band_eV": 0.49}], "formation_energy_with_fermi_level_at_valence_band_top_eV": {"+2": 0.33, "+1": 0.65, "0": 1.17, "-1": 4.49, "-2": 6.94}, "formation_energy_with_fermi_level_in_mid_gap_eV": 1.17, "growth_for_these_energies": {"favours_the_defect": "most", "chemical_potentials_from_elements_at_0_K_eV": {"S": 0.0}, "in_equilibrium_with": ["the phases into which the crystal would decompose, in its place", "elemental S"]}, "opposite_growth": {"chemical_potentials_from_elements_at_0_K_eV": {"S": -1.96}, "in_equilibrium_with": ["the phases into which the crystal would decompose, in its place", "elemental Zn", "solid ZnS from the Materials Project"], "adds_to_formation_energy_eV": 1.96}, "unpaired_electrons": {"+2": 0, "+1": 1, "0": 0, "-2": 0}, "capture_of_a_carrier": {"charge_before": -2, "captures": "hole", "zero_phonon_line_eV": 2.45, "relaxation_energy_eV": 0.89, "mean_phonon_energy_meV": 24, "huang_rhys_factor": 37.8, "classical_barrier_to_nonradiative_capture_eV": 0.69, "emission_peak_if_radiative_eV": 1.56, "emission_width_at_300_K_eV": 0.52}}, "structure": {"cell": {"a": 8.481, "b": 4.072, "c": 16.438}, "sites": [["Sr", "4c", 0.0804, 0.25, 0.2149], ["Sr", "4c", 0.2424, 0.25, 0.9579], ["Zn", "4c", 0.128, 0.25, 0.6338], ["S", "4c", 0.0061, 0.25, 0.4006], ["S", "4c", 0.1812, 0.25, 0.7737], ["S", "4c", 0.3737, 0.25, 0.5719]], "relaxed_in": "r²SCAN", "starting_structure": "a calculated one from the Materials Project"}, "ground_state": {"method": "r²SCAN", "program": "our DFT code", "energy_above_hull_meV_per_atom": 36, "magnetic_order": "none"}, "notes_on_the_results": {"notes": ["Aligned by the mean electrostatic potential, HSE06's valence-band top lies 0.43 eV below r²SCAN's, and its conduction-band bottom 0.16 eV above r²SCAN's, whose gap is 2.79 eV with the supercell's settings. Unless it is said below, a deep level stays put while those edges move, so its depth changes by that edge's shift.", "The level (0/−2) takes more than one electron at once (negative U), and there the charge −1 lies 0.44 eV higher.", "At a charge of −2, it has 4 Sr at 2.65 to 2.83 Å and 3 S at 3.06 to 3.16 Å. At a charge of 0, it has 1 S at 2.05 Å and 1 Zn at 2.31 Å, and one S atom has moved 1.1 Å away from it. At a charge of +1, with one unpaired electron and 66% of the atoms' spin on three S, it has 1 S at 2.00 Å and 1 Zn at 2.35 Å, and one S atom has moved 1.1 Å away from it. At a charge of +2, it has 3 S at 2.20 to 2.43 Å.", "These energies put the crystal 36 meV per atom above its competing phases of other formulas, so it is taken as level with them, which narrows the chemical potentials' range or fixes them.", "At a charge of −2 the defect can capture a hole from the valence-band top, which frees 2.45 eV. The atoms then move, by 7.2 amu^½ Å in mass-weighted distance, and give 0.89 eV to phonons, so the emission peaks at 1.56 eV. Of that relaxation, 0.17 eV is the correction for the cell's size, mostly for the ions' polarisation beyond it. The motion and its forces are only those within the cell. By the forces that set off that motion, the phonons' mean energy is 24 meV, and so the Huang–Rhys factor is 38. That makes the band 0.34 eV wide at half its height in the cold, and 0.52 eV at 300 K. The two states' parabolas cross 0.69 eV up, which is the classical barrier to capture without light. Any error in HSE06's gap passes into these energies. This capture is at the level (−1/−2), 2.45 eV above the valence-band top and 0.93 eV below the conduction-band bottom. That isn't among the levels above, since the state at a charge of −1 misses being stable by 0.44 eV where it comes nearest. In that state, with one unpaired electron and 77% of the atoms' spin on two S, it has 3 S at 2.62 to 3.17 Å and 4 Sr at 2.69 to 2.87 Å. Stiff modes rule the phonons' mean energy, so the Huang–Rhys factor is a lower bound. In our tests in GaN, this method's emission peaks were 0.15 to 0.9 eV too low.", "The level (+2/+1) lies inside r²SCAN's own valence band, and would leave the gap if it moved with that edge to HSE06's. The charge +1 is stable by only 0.10 eV, which is within this method's error, so it may not be stable at all. Each charge's spin was chosen at a k-point that splits degenerate levels, and in PBEsol unless another came close there, so a higher one may be the true one. Only its likeliest places were calculated, so a lower one may have been missed. Only the nearest neighbours are listed, so longer bonds may be left out. HSE06 often makes so wide a gap too narrow, by a few tenths of an eV or, in the widest, by over 2 eV, so levels may lie further from one edge or both than is given, and one just inside the true gap may be missed. The edges' error also passes into the formation energies of charged states, and of those with a shallow or localised carrier."], "on_the_method": {"known_error": "This sort of defect wasn't checked systematically, but donors' levels deeper than 0.1 eV were 0.4 eV from measured ones on average, and anion vacancies' 0.6 eV; formation energies were 0.5 eV off for Schottky and Frenkel pairs, nearly all in halides, and a like calculation of neutral oxygen vacancies was 0.8 eV off."}}, "run_times": {"this_property": ["Our DFT code, r²SCAN single point (24 atoms, 16 k-points): 11 s on 4 vCPUs (AMD EPYC 9R45).", "Our DFT code, HSE06 single point (24 atoms, 24 k-points): 1.8 min on 32 vCPUs (AMD EPYC).", "Our DFT code, r²SCAN single point with band energies (24 atoms, 32 k-points, bands at 4 k-points): 33 s on 4 vCPUs (AMD EPYC).", "Our DFT code, r²SCAN DFPT Γ-point phonons, permittivity and Born charges with their ground state (24 atoms, 30 k-points, further k-points of its own for the field's response): 2.3 min on 16 vCPUs (AMD EPYC).", "pydefect, finite-size charge corrections, 17 runs: 2 to 4 s each on 4 vCPUs (Intel Xeon), summing to 40 s.", "Its runs, timed or not, include those on the perfect crystal, and any on an element, but not those behind its hull of competing phases."]}}